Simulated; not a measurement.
{"formula": "Ni2PtIn", "space_group": "I4/mmm", "property": "plasma frequency and Fermi velocity", "method": {"name": "r²SCAN", "program": "The DFT code and BoltzTraP2 26.3.1", "known_error": "In our tests on 28 metals, its plasma frequencies missed the measured ones by 13% in the median and were mostly too high, most of all in the magnets Fe and FeSn, at 1.7 and 2.6 times the measured."}, "notes": ["BoltzTraP2 interpolated the bands from 330 irreducible k-points. The sums over the Fermi surface are at 300 K, without spin–orbit coupling. The plasma frequency is Drude's, unscreened. All electrons are taken to have one mean free path λ, which isn't calculated. Correlations that make electrons heavier are left out."], "structure": {"cell": {"a": 4, "c": 6.935}, "sites": [["Ni", "4d", 0, 0.5, 0.25], ["Pt", "2a", 0, 0, 0], ["In", "2b", 0, 0, 0.5]], "relaxed_in": "r²SCAN", "starting_structure": "a calculated one from the Alexandria database"}, "values": {"plasma_frequency_eV": 4.45, "rms_fermi_velocity_1e5_m_per_s": 3.9, "resistivity_times_mean_free_path_1e-16_ohm_m2": 10.9, "lowest_plasma_frequency_eV": 3.93, "highest_plasma_frequency_eV": 5.34, "resistivity_times_mean_free_path_along_best_axis_1e-16_ohm_m2": 7.64, "resistivity_times_mean_free_path_along_worst_axis_1e-16_ohm_m2": 13.9}, "ground_state": {"method": "r²SCAN", "program": "dft", "energy_above_hull_meV_per_atom": 126, "magnetic_order": "none"}, "notes_on_the_results": {"notes": ["The plasma frequency is 3.93 eV in the ab plane and 5.34 along c, with a root mean square of 4.45. On their own k-mesh, these sums have 0.69 states per eV and atom at the Fermi level.", "The resistivity times λ is 13.9 × 10⁻¹⁶ Ω m² in the ab plane and 7.64 along c, with a harmonic mean of 10.9.", "The remaining notes are on the crystal's structure and ground state.", "Another structure of this formula, one built by analogy with a form of Ni₂PtGa, in space group P4/mmm, lies 42 meV per atom below the crystal."]}, "run_times": {"this_property": ["r²SCAN single point with band energies, 3 runs (4 atoms, 800 k-points): from 12 s (bands at 163 k-points) to 17 s (bands at 320 k-points) on 4 vCPUs (Intel Xeon), summing to 45 s.", "BoltzTraP2, band interpolation and Boltzmann transport, 2 runs (4 atoms, 6 bands): 17 s (163 irreducible k-points) and 17 s (330 irreducible k-points) on 4 vCPUs (Intel Xeon).", "Together these used 5.3 vCPU-minutes."]}}